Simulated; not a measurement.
{"series": "Ions by the loss of Me-amd from MoOₙ(Me-amd)2, in the gas", "what_changes": "the number of O ligands, n", "about": "These values are gathered from the members' own records, and the series may have further members that aren't given here. A pair of members is compared in the methods that have both. The methods disagree on it if two put it in opposite orders, each by more than any stated margin, and it's otherwise too close to tell if one is within that margin. Signs are counted likewise. A percentage is null where the mean size is within the margin. Agreement between methods doesn't show that they're right.", "quantities": [{"quantity": "the threshold at 0 K of dissociative attachment, with the electron on what is lost, in eV", "methods_and_checks": ["A threshold is the least energy that an electron has to bring for the parts at rest, with no barrier or resonance calculated, and a negative one means that the step gives out energy. Single points in PySCF, in a triple-zeta basis with diffuse functions (quadruple zeta for CCSD(T)), on ωB97X-D3(BJ) structures, with a shared spin–orbit shift and, unless the value is vertical, zero-point energy. A member may never have been made. Each ion has the lowest form that any start reached. Other isomers weren't searched for, and may lie lower. Thresholds of attachment aren't checked against measurements."], "members": [{"member": "e⁻ + Mo(Me-amd)2 → Mo(Me-amd) + Me-amd⁻", "ωB97M-V": 3.13, "PBE0-D3(BJ)": 3.16, "r²SCAN-D4": 2.96, "B2GP-PLYP-D3(BJ)": 3.3}, {"member": "e⁻ + MoO(Me-amd)2 → MoO(Me-amd) + Me-amd⁻", "ωB97M-V": 3.01, "PBE0-D3(BJ)": 2.92, "r²SCAN-D4": 2.79, "B2GP-PLYP-D3(BJ)": 3.17}, {"member": "e⁻ + MoO2(Me-amd)2 → MoO2(Me-amd) + Me-amd⁻", "ωB97M-V": 1.07, "PBE0-D3(BJ)": 1.15, "r²SCAN-D4": 1.27, "B2GP-PLYP-D3(BJ)": 1.47}], "agreement": {"margin": 0.05, "all methods": {"on_each_member's_sign": {"agree": 3, "disagree": 0}, "on_each_pair's_order": {"agree": 3, "disagree": 0}}, "PBE0-D3(BJ) against ωB97M-V": {"on_each_member's_sign": {"agree": 3, "disagree": 0}, "on_each_pair's_order": {"agree": 3, "disagree": 0}, "mean_difference": 0.00667, "mean_absolute_difference_as_percent_of_the_mean_size": 2.8, "mean_absolute_difference_in_changes_between_members_as_percent_of_their_mean_size": 8.3}, "r²SCAN-D4 against ωB97M-V": {"on_each_member's_sign": {"agree": 3, "disagree": 0}, "on_each_pair's_order": {"agree": 3, "disagree": 0}, "mean_difference": -0.0633, "mean_absolute_difference_as_percent_of_the_mean_size": 8.2, "mean_absolute_difference_in_changes_between_members_as_percent_of_their_mean_size": 20.4}, "B2GP-PLYP-D3(BJ) against ωB97M-V": {"on_each_member's_sign": {"agree": 3, "disagree": 0}, "on_each_pair's_order": {"agree": 3, "disagree": 0}, "mean_difference": 0.243, "mean_absolute_difference_as_percent_of_the_mean_size": 10.1, "mean_absolute_difference_in_changes_between_members_as_percent_of_their_mean_size": 11.7}}}, {"quantity": "the threshold at 0 K of dissociative ionisation, in eV", "methods_and_checks": ["A threshold is the least energy that an electron has to bring for the parts at rest, with no barrier or resonance calculated, and a negative one means that the step gives out energy. Single points in PySCF, in a triple-zeta basis with diffuse functions (quadruple zeta for CCSD(T)), on ωB97X-D3(BJ) structures, with a shared spin–orbit shift and, unless the value is vertical, zero-point energy. A member may never have been made. Each ion has the lowest form that any start reached. Other isomers weren't searched for, and may lie lower. The check that follows covers only the members that are marked as within it. On 16 measured thresholds of dissociative ionisation (of halomethanes, three hydrides and three carbonyls), ωB97M-V is off by a mean of 0.25 eV (2.1%), which passes the limit of 3% that was set beforehand, as do its trends."], "members": [{"member": "e⁻ + Mo(Me-amd)2 → Mo(Me-amd)⁺ + Me-amd + 2 e⁻", "ωB97M-V": 10.01, "PBE0-D3(BJ)": 9.9, "r²SCAN-D4": 9.8, "B2GP-PLYP-D3(BJ)": 10.18}, {"member": "e⁻ + MoO(Me-amd)2 → MoO(Me-amd)⁺ + Me-amd + 2 e⁻", "ωB97M-V": 10.93, "PBE0-D3(BJ)": 10.87, "r²SCAN-D4": 10.82, "B2GP-PLYP-D3(BJ)": 11.1}, {"member": "e⁻ + MoO2(Me-amd)2 → MoO2(Me-amd)⁺ + Me-amd + 2 e⁻", "ωB97M-V": 10.14, "PBE0-D3(BJ)": 9.98, "r²SCAN-D4": 9.95, "B2GP-PLYP-D3(BJ)": 10.27}], "agreement": {"margin": 0.05, "all methods": {"on_each_member's_sign": {"agree": 3, "disagree": 0}, "on_each_pair's_order": {"agree": 3, "disagree": 0}}, "PBE0-D3(BJ) against ωB97M-V": {"on_each_member's_sign": {"agree": 3, "disagree": 0}, "on_each_pair's_order": {"agree": 3, "disagree": 0}, "mean_difference": -0.11, "mean_absolute_difference_as_percent_of_the_mean_size": 1.1, "mean_absolute_difference_in_changes_between_members_as_percent_of_their_mean_size": 10.9}, "r²SCAN-D4 against ωB97M-V": {"on_each_member's_sign": {"agree": 3, "disagree": 0}, "on_each_pair's_order": {"agree": 3, "disagree": 0}, "mean_difference": -0.17, "mean_absolute_difference_as_percent_of_the_mean_size": 1.6, "mean_absolute_difference_in_changes_between_members_as_percent_of_their_mean_size": 10.9}, "B2GP-PLYP-D3(BJ) against ωB97M-V": {"on_each_member's_sign": {"agree": 3, "disagree": 0}, "on_each_pair's_order": {"agree": 3, "disagree": 0}, "mean_difference": 0.157, "mean_absolute_difference_as_percent_of_the_mean_size": 1.5, "mean_absolute_difference_in_changes_between_members_as_percent_of_their_mean_size": 4.3}}}, {"quantity": "the threshold at 0 K of dissociative attachment, with the electron on what remains, in eV", "methods_and_checks": ["A threshold is the least energy that an electron has to bring for the parts at rest, with no barrier or resonance calculated, and a negative one means that the step gives out energy. Single points in PySCF, in a triple-zeta basis with diffuse functions (quadruple zeta for CCSD(T)), on ωB97X-D3(BJ) structures, with a shared spin–orbit shift and, unless the value is vertical, zero-point energy. A member may never have been made. Each ion has the lowest form that any start reached. Other isomers weren't searched for, and may lie lower. Thresholds of attachment aren't checked against measurements."], "members": [{"member": "e⁻ + Mo(Me-amd)2 → Mo(Me-amd)⁻ + Me-amd", "note": "The quintet of Mo(Me-amd)⁻ lies too close to its septet to be sure of its spin.", "ωB97M-V": 4.38, "PBE0-D3(BJ)": 4.27, "r²SCAN-D4": 4.0, "B2GP-PLYP-D3(BJ)": 4.68}, {"member": "e⁻ + MoO(Me-amd)2 → MoO(Me-amd)⁻ + Me-amd", "note": "The methods disagree on the spin of MoO(Me-amd)⁻: the singlet is lower in r²SCAN-D4 and B2GP-PLYP-D3(BJ), by up to 0.22 eV. The relaxed MoO(Me-amd)⁻ is taken as the triplet in every method. Its own record has more doubts.", "ωB97M-V": 4.36, "PBE0-D3(BJ)": 4.26, "r²SCAN-D4": 4.11, "B2GP-PLYP-D3(BJ)": 4.77}, {"member": "e⁻ + MoO2(Me-amd)2 → MoO2(Me-amd)⁻ + Me-amd", "ωB97M-V": 1.64, "PBE0-D3(BJ)": 1.76, "r²SCAN-D4": 1.86, "B2GP-PLYP-D3(BJ)": 2.28}], "agreement": {"margin": 0.05, "all methods": {"on_each_member's_sign": {"agree": 3, "disagree": 0}, "on_each_pair's_order": {"agree": 2, "disagree": 0, "too_close_to_tell": 1}}, "PBE0-D3(BJ) against ωB97M-V": {"on_each_member's_sign": {"agree": 3, "disagree": 0}, "on_each_pair's_order": {"agree": 2, "disagree": 0, "too_close_to_tell": 1}, "mean_difference": -0.03, "mean_absolute_difference_as_percent_of_the_mean_size": 3.2, "mean_absolute_difference_in_changes_between_members_as_percent_of_their_mean_size": 8.4}, "r²SCAN-D4 against ωB97M-V": {"on_each_member's_sign": {"agree": 3, "disagree": 0}, "on_each_pair's_order": {"agree": 2, "disagree": 0, "too_close_to_tell": 1}, "mean_difference": -0.137, "mean_absolute_difference_as_percent_of_the_mean_size": 8.2, "mean_absolute_difference_in_changes_between_members_as_percent_of_their_mean_size": 21.9}, "B2GP-PLYP-D3(BJ) against ωB97M-V": {"on_each_member's_sign": {"agree": 3, "disagree": 0}, "on_each_pair's_order": {"agree": 2, "disagree": 0, "too_close_to_tell": 1}, "mean_difference": 0.45, "mean_absolute_difference_as_percent_of_the_mean_size": 13.0, "mean_absolute_difference_in_changes_between_members_as_percent_of_their_mean_size": 12.4}}}]}